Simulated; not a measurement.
{"formula": "YIr5Si2", "space_group": "Immm", "property": "Mössbauer parameters", "of": {"nucleus": "193Ir"}, "method": {"name": "r²SCAN", "program": "dft", "known_error": "These runs use's own PAW data, which differ from the ground state's."}, "notes": ["Spin–orbit coupling is left out, which can move the gradients at and beside Ir. In our tests it moved some heavy elements' by next to nothing, and Bi's in Bi₂Se₃ by over half.", "Where the asymmetry is near 1, the signs and Vzz's axis say little."], "values": {"sites": {"Ir1": {"isomer_shift_mm_per_s": 0.21, "quadrupole_splitting_mm_per_s": 2.94, "Vzz_1e21_V_per_m2": 16.6, "asymmetry": 0.97, "Vzz_axis": "along b"}, "Ir2": {"isomer_shift_mm_per_s": 0.01, "quadrupole_splitting_mm_per_s": -2.36, "Vzz_1e21_V_per_m2": -14.9, "asymmetry": 0.42, "Vzz_axis": "towards a neighbouring Si"}}, "mean_isomer_shift_mm_per_s": 0.05}, "structure": {"cell": {"a": 3.853, "b": 6.832, "c": 9.565}, "sites": [["Y", "2a", 0, 0, 0], ["Ir", "2d", 0.5, 0, 0.5], ["Ir", "8l", 0, 0.2007, 0.356], ["Si", "4j", 0.5, 0, 0.2553]], "relaxed_in": "r²SCAN", "starting_structure": "a calculated one from the Alexandria database"}, "ground_state": {"method": "r²SCAN", "program": "dft", "energy_above_hull_meV_per_atom": 89, "magnetic_order": "none"}, "notes_on_the_results": {"notes": ["The parameters are for atoms at rest. Velocities are for the γ ray of 73 keV. The splitting has the sign of eQVzz, for the ground level's tabulated quadrupole moment Q of +751 mb (Stone, IAEA, INDC(NDS)-0833, 2021). A site's number counts its element's sites in the structure's order.", "By Löwdin's projections in the DFT code, Ir1's d orbitals hold 8.00 electrons, and dxy + dx²−y² − (dxz + dyz)/2 − dz² is −0.04, with z along the axis of Vzz; Ir2's d orbitals hold 8.04 electrons, and dxy + dx²−y² − (dxz + dyz)/2 − dz² is +0.04, with z along the axis of Vzz. These counts move charge from anions to cations, so they compare only between sites with like neighbours, and to about 0.03 electron. A positive imbalance makes Vzz more positive, but uneven p orbitals, which aren't counted, often outweigh it.", "The isomer shift is against Ir metal, from the density at the nucleus by a straight line that is fitted to the measured shifts of 7 sites. So few sites make the known error itself unsure, and five of them are complex ions, which we calculated in salts of our own choice."]}, "run_times": {"this_property": ["r²SCAN single point with electric field gradients (8 atoms, 3,456 k-points): 35 s on 4 vCPUs (AMD EPYC).", "r²SCAN single point with electric field gradients on a coarser k-mesh as a check (8 atoms, 1,728 k-points): 94 s on 4 vCPUs (Intel Xeon).", "r²SCAN single point (8 atoms, 720 k-points): 33 s on 4 vCPUs (Intel Xeon).", "Together these used 11 vCPU-minutes."]}}